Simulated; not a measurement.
{"material": "amorphous SiO₂/largely crystalline HfO₂ with an oxide layer of 75% Y and 25% P", "family": "dipole layers between amorphous silica and largely crystalline hafnia", "design": {"dopant": "P", "codopant": "Y", "share": 75}, "added_cations_1e14_per_cm2": {"P": 1.81, "Y": 5.44}, "method": "Learned potentials made this structure. NEP89 quenched the two films, and PET-MAD relaxed them, and then, with every mass set to 25 u, melted the middle of the stack at 5000 K, held it at 3200 K for 4.5 ps, cooled it to 1400 K in 9 ps and then to 100 K, and relaxed it. r²SCAN at 500 eV (PAW, Γ point, dipole correction) then relaxed it for up to 12 steps, towards 0.12 eV/Å. Atoms tagged 0 stayed where the potentials put them, and those tagged 2 moved as one body. The undoped stacks' and crystalline oxides' values were calculated beforehand in the DFT code, with the same PAW files. A threshold shift is the vacuum step of a blank, which is the same stack with a layer of HfO₂, less this stack's. In trials with P alone, no chain of bonds joined the silica to the hafnia in 3 of 16 cells. The shift of such a cell is that of two separate faces with the oxide between them, and not of a bonded gate stack.", "check_against_measurements": "This method missed its check: for six elements, differences between mean shifts were 0.32 V off, where 0.25 was allowed and predicting no change gives 0.44. That supports a large change's direction, and not its size. The other quantities are unchecked. No measured shift was compared for P. Measured with Y alone, in other stacks: −0.14 V for 0.1 nm of its oxide, and −0.22 V for 0.7 nm (Zheng et al., IEEE Transactions on Electron Devices, 2022).", "limits": "There is no silicon channel, gate metal or fixed charge, and the layer was put at the interface by hand. The potentials have no explicit long-range electrostatics. PET-MAD's energies favour large dipoles more than r²SCAN's do, so it probably exaggerates differences between layers. The slab's free faces can set its gap. The melt's height is fixed by an assumed volume for each oxide, which the added thickness mostly repeats.", "note": "This is one small glass. Its step scatters from glass to glass by 0.6 to 1.2 V, depending on the layer, so only the mean of many is a prediction. A state's shares are as the DFT code divides it among the atoms, and another division would give other shares.", "zero_of_the_shifts": "The blank only adds HfO₂ to HfO₂, which should shift nothing, yet its vacuum step lies 0.26 ± 0.05 V from that of the stack with no layer, for an unknown cause. So the zero of these shifts is unsure by about that much, and those from the blank were mostly more negative than the measured ones.", "threshold_shift_of_all_cells_V": {"mean": -0.339, "standard_error": 0.076, "cells": 128, "mean_from_the_stack_with_no_layer": -0.074}, "r2SCAN": {"vacuum_step_hafnia_less_silica_eV": -0.829, "slab_gap_eV": 4.502, "highest_filled_state_shares": {"Si": 0.0, "O": 0.95, "Hf": 0.05, "Y": 0.0, "P": 0.0}, "lowest_empty_state_shares": {"Si": 0.0, "O": 0.4, "Hf": 0.59, "Y": 0.0, "P": 0.0}, "threshold_shift_V": -0.699, "largest_force_left_eV_per_angstrom": 0.126, "dopants": {"P": {"effective_coordination_number": 3.89, "oxygen_bond_angstrom": 1.545, "share_of_its_oxygens_on_Si": 0.0, "share_of_its_oxygens_on_Hf": 0.38}, "Y": {"effective_coordination_number": 5.56, "oxygen_bond_angstrom": 2.299, "share_of_its_oxygens_on_Si": 0.42, "share_of_its_oxygens_on_Hf": 0.58}}, "Si_O_Si_bridges": 41, "oxygens_on_one_Si": 13, "O_O_bonds": 0}, "structure_from_the_learned_potentials": {"cell_angstrom": [10.5, 10.5, 30.0], "elements": "Si O O O O O O O O O Si O Si O O Si Si Si O O O O Si O O O O O Si O O Si O O O Si Si O O O O O O O O Si O Si O O Si Si Si O Si Si Si Si O O Si O O Si O O O Si O O Si O O O Hf Hf Hf O O Hf Hf O O O O Hf O O O Hf O O Hf O O O Hf O O Hf Hf Hf O Hf O O O O Hf O Hf O O O Hf Hf O O O O Hf O Hf O Hf O O O O Hf O O O O O O O Hf O O O O Hf Hf O Y O Y Y O O O Y O O P O P O O O O O O Y Y", "tags": "1011111110001011000010010010010011111100010010001011111110001100110001112112111111112222111212121212212112212222211121222121221212221121112112221111111111111111111111", "positions_angstrom": [[6.948, 4.007, 11.544], [1.604, 3.578, 8.849], [0.613, 10.124, 10.807], [3.385, 3.063, 10.91], [8.515, 3.486, 11.459], [8.023, 9.687, 10.057], [9.609, 1.144, 12.293], [6.328, 4.706, 10.204], [6.496, 8.094, 11.84], [5.848, 6.997, 9.212], [1.526, 3.075, 7.316], [8.261, 9.441, 5.585], [9.57, 2.287, 11.125], [1.726, 1.472, 7.251], [9.197, 8.238, 11.87], [10.469, 9.351, 14.963], [8.939, 3.014, 6.231], [4.393, 4.19, 7.258], [9.164, 0.213, 7.708], [5.529, 4.785, 6.2], [4.639, 0.665, 10.902], [5.599, 0.946, 6.414], [9.341, 0.075, 6.091], [9.386, 0.038, 15.253], [7.541, 5.536, 7.77], [2.897, 3.779, 6.653], [6.013, 2.689, 11.767], [0.413, 10.182, 5.829], [8.28, 0.438, 9.029], [8.952, 4.345, 15.026], [4.138, 5.215, 8.491], [7.196, 8.347, 6.217], [0.644, 2.718, 10.988], [0.278, 9.415, 13.374], [2.485, 1.13, 9.613], [0.412, 0.146, 12.351], [1.354, 9.136, 9.712], [6.808, 2.444, 16.44], [1.435, 9.415, 8.069], [3.192, 10.084, 6.18], [8.231, 4.339, 5.528], [1.64, 1.008, 12.986], [5.116, 2.912, 7.954], [6.744, 0.899, 8.744], [8.402, 7.018, 10.026], [7.1, 5.345, 6.21], [7.702, 2.66, 7.255], [7.386, 6.855, 8.713], [2.91, 9.15, 10.206], [7.171, 6.848, 5.53], [2.023, 2.628, 10.108], [5.026, 5.692, 9.794], [4.512, 2.11, 11.658], [9.089, 1.62, 9.752], [3.693, 0.015, 9.766], [9.966, 7.126, 10.954], [7.8, 8.466, 11.086], [1.708, 10.411, 6.812], [7.702, 8.119, 7.747], [9.097, 1.572, 5.44], [2.478, 2.158, 13.751], [1.872, 3.663, 13.554], [4.488, 10.1, 8.41], [6.295, 1.896, 7.552], [0.553, 7.724, 9.911], [3.996, 1.969, 13.177], [5.653, 8.899, 6.235], [4.717, 10.113, 6.8], [10.487, 3.394, 6.742], [10.412, 5.894, 11.804], [9.76, 4.157, 16.452], [4.202, 6.037, 11.098], [4.717, 5.992, 24.56], [4.735, 1.835, 17.833], [2.916, 4.46, 15.436], [6.156, 9.495, 23.034], [10.234, 5.614, 19.369], [3.884, 3.018, 20.525], [4.591, 4.833, 14.421], [0.271, 2.31, 19.114], [10.362, 9.434, 19.111], [0.162, 0.556, 17.751], [3.721, 9.846, 20.445], [8.758, 9.064, 20.307], [2.275, 5.994, 24.509], [0.905, 2.494, 23.028], [9.968, 9.494, 24.56], [5.041, 0.745, 22.742], [6.225, 5.863, 20.93], [7.642, 0.534, 20.466], [9.997, 7.849, 15.46], [10.29, 7.744, 22.746], [7.287, 7.688, 20.449], [5.042, 7.743, 22.747], [8.632, 6.11, 20.38], [10.291, 4.245, 22.744], [8.797, 0.772, 16.965], [2.275, 2.495, 24.502], [6.519, 5.711, 16.489], [8.821, 4.243, 24.137], [6.158, 2.494, 23.039], [7.428, 4.242, 20.422], [9.968, 5.994, 24.56], [2.677, 8.248, 20.291], [6.615, 7.297, 18.615], [5.041, 4.243, 22.746], [2.317, 0.742, 22.547], [9.289, 3.734, 19.794], [0.906, 5.995, 23.034], [2.275, 9.498, 24.507], [3.569, 4.242, 24.134], [7.526, 2.497, 24.516], [7.569, 4.24, 22.553], [4.362, 9.867, 16.157], [5.115, 6.006, 17.891], [2.656, 4.584, 20.367], [7.569, 0.75, 22.553], [2.155, 1.396, 18.864], [7.568, 7.744, 22.552], [4.716, 9.493, 24.558], [3.569, 0.742, 24.132], [6.767, 2.387, 20.938], [6.155, 5.993, 23.036], [7.136, 1.268, 18.504], [3.57, 7.742, 24.136], [7.526, 9.498, 24.507], [1.013, 9.32, 20.844], [2.319, 4.246, 22.548], [2.014, 8.813, 18.469], [8.82, 7.744, 24.136], [9.969, 2.493, 24.557], [10.29, 0.744, 22.742], [3.708, 4.77, 17.209], [9.312, 5.366, 17.446], [4.716, 2.492, 24.561], [1.24, 2.444, 20.95], [9.529, 0.926, 19.93], [3.026, 1.261, 20.613], [7.526, 5.995, 24.509], [2.022, 6.194, 14.892], [1.128, 6.005, 20.867], [2.318, 7.744, 22.552], [0.906, 9.494, 23.032], [8.821, 0.744, 24.137], [0.798, 4.329, 16.016], [6.625, 4.207, 14.999], [3.599, 6.296, 19.662], [5.152, 6.602, 12.901], [2.735, 0.541, 16.935], [6.465, 8.475, 15.932], [6.32, 3.734, 18.605], [1.277, 4.226, 18.936], [8.148, 7.412, 16.919], [9.576, 2.736, 17.244], [1.392, 9.526, 15.769], [4.948, 8.517, 15.782], [4.234, 7.496, 16.82], [6.14, 2.34, 17.856], [4.525, 8.06, 14.391], [8.646, 9.482, 17.744], [10.371, 7.452, 18.411], [2.67, 2.16, 15.379], [6.359, 9.512, 20.916], [6.836, 4.99, 12.831], [0.32, 5.202, 13.833], [1.568, 7.525, 16.651]]}, "structure_after_r2SCAN": {"cell_angstrom": [10.5, 10.5, 30.0], "elements": "Si O O O O O O O O O Si O Si O O Si Si Si O O O O Si O O O O O Si O O Si O O O Si Si O O O O O O O O Si O Si O O Si Si Si O Si Si Si Si O O Si O O Si O O O Si O O Si O O O Hf Hf Hf O O Hf Hf O O O O Hf O O O Hf O O Hf O O O Hf O O Hf Hf Hf O Hf O O O O Hf O Hf O O O Hf Hf O O O O Hf O Hf O Hf O O O O Hf O O O O O O O Hf O O O O Hf Hf O Y O Y Y O O O Y O O P O P O O O O O O Y Y", "tags": "1011111110001011000010010010010011111100010010001011111110001100110001112112111111112222111212121212212112212222211121222121221212221121112112221111111111111111111111", "positions_angstrom": [[6.994, 4.036, 11.466], [1.604, 3.578, 8.849], [0.629, 10.23, 10.709], [3.406, 3.088, 10.894], [8.534, 3.451, 11.429], [8.022, 9.686, 10.05], [9.635, 1.093, 12.276], [6.36, 4.681, 10.109], [6.473, 8.064, 11.812], [5.848, 6.997, 9.212], [1.526, 3.075, 7.316], [8.261, 9.441, 5.585], [9.592, 2.257, 11.121], [1.726, 1.472, 7.251], [9.188, 8.264, 11.867], [10.946, 9.163, 14.741], [8.939, 3.014, 6.231], [4.393, 4.19, 7.258], [9.164, 0.213, 7.708], [5.529, 4.785, 6.2], [4.683, 0.699, 10.879], [5.599, 0.946, 6.414], [9.341, 0.075, 6.091], [9.906, -0.111, 15.068], [7.541, 5.536, 7.77], [2.897, 3.779, 6.653], [6.025, 2.757, 11.764], [0.413, 10.182, 5.829], [8.28, 0.438, 9.029], [9.446, 4.508, 14.864], [4.138, 5.215, 8.491], [7.196, 8.347, 6.217], [0.664, 2.698, 10.98], [0.652, 9.29, 13.129], [2.529, 1.16, 9.59], [0.493, 0.16, 12.284], [1.366, 9.169, 9.699], [7.511, 2.517, 16.203], [1.435, 9.415, 8.069], [3.192, 10.084, 6.18], [8.231, 4.339, 5.528], [1.619, 1.097, 12.996], [5.116, 2.912, 7.954], [6.744, 0.899, 8.744], [8.411, 7.023, 10.012], [7.1, 5.345, 6.21], [7.702, 2.66, 7.255], [7.386, 6.855, 8.713], [2.914, 9.183, 10.22], [7.171, 6.848, 5.53], [2.045, 2.64, 10.107], [5.046, 5.681, 9.787], [4.543, 2.14, 11.64], [9.1, 1.616, 9.739], [3.718, 0.034, 9.771], [9.947, 7.165, 10.92], [7.777, 8.48, 11.096], [1.708, 10.411, 6.812], [7.702, 8.119, 7.747], [9.097, 1.572, 5.44], [2.51, 2.217, 13.729], [1.999, 3.752, 13.56], [4.488, 10.1, 8.41], [6.295, 1.896, 7.552], [0.537, 7.783, 9.897], [4.006, 1.955, 13.141], [5.653, 8.899, 6.235], [4.717, 10.113, 6.8], [10.487, 3.394, 6.742], [10.451, 5.937, 11.738], [10.199, 4.361, 16.319], [4.247, 5.981, 11.114], [5.259, 6.083, 24.318], [5.307, 2.102, 17.458], [3.276, 4.462, 15.297], [6.698, 9.586, 22.792], [10.739, 5.679, 19.159], [4.409, 3.092, 20.258], [4.986, 4.634, 14.386], [0.815, 2.386, 18.86], [10.907, 9.451, 18.848], [0.715, 0.571, 17.462], [4.251, 9.915, 20.206], [9.314, 9.122, 20.066], [2.817, 6.085, 24.267], [1.447, 2.585, 22.786], [10.509, 9.585, 24.318], [5.583, 0.836, 22.5], [6.767, 5.95, 20.686], [8.188, 0.623, 20.221], [10.455, 7.631, 15.101], [10.832, 7.835, 22.504], [7.844, 7.772, 20.225], [5.584, 7.834, 22.505], [9.191, 6.19, 20.219], [10.833, 4.336, 22.502], [9.348, 0.802, 16.709], [2.817, 2.586, 24.26], [6.872, 5.867, 16.196], [9.363, 4.334, 23.895], [6.7, 2.585, 22.796], [7.979, 4.328, 20.178], [10.509, 6.085, 24.318], [3.208, 8.318, 20.087], [7.146, 7.358, 18.392], [5.583, 4.334, 22.504], [2.859, 0.833, 22.304], [9.837, 3.781, 19.578], [1.448, 6.086, 22.792], [2.817, 9.589, 24.265], [4.111, 4.333, 23.892], [8.068, 2.588, 24.274], [8.111, 4.331, 22.311], [4.882, 10.116, 15.965], [5.588, 6.188, 17.695], [3.17, 4.655, 20.156], [8.111, 0.84, 22.311], [2.69, 1.443, 18.617], [8.11, 7.835, 22.31], [5.258, 9.584, 24.316], [4.111, 0.833, 23.89], [7.313, 2.475, 20.692], [6.697, 6.084, 22.794], [7.653, 1.335, 18.263], [4.112, 7.833, 23.894], [8.068, 9.588, 24.265], [1.544, 9.408, 20.598], [2.861, 4.337, 22.306], [2.518, 8.831, 18.243], [9.362, 7.834, 23.894], [10.511, 2.584, 24.315], [10.832, 0.834, 22.5], [3.895, 5.313, 16.971], [9.52, 5.379, 17.378], [5.258, 2.582, 24.318], [1.787, 2.531, 20.701], [10.064, 0.983, 19.616], [3.552, 1.336, 20.368], [8.068, 6.086, 24.267], [2.729, 6.243, 14.472], [1.656, 6.098, 20.63], [2.86, 7.835, 22.31], [1.448, 9.585, 22.79], [9.363, 0.834, 23.895], [1.191, 4.976, 16.019], [7.13, 4.284, 14.806], [4.137, 6.387, 19.499], [5.123, 6.548, 12.972], [3.032, 0.424, 16.72], [6.992, 8.716, 15.801], [6.944, 3.842, 18.334], [1.803, 4.303, 18.716], [8.621, 7.481, 16.687], [10.274, 2.84, 16.938], [1.857, 9.303, 15.55], [5.478, 8.753, 15.673], [4.798, 7.795, 16.787], [6.742, 2.457, 17.583], [4.994, 8.2, 14.347], [9.176, 9.539, 17.525], [10.89, 7.451, 18.115], [2.754, 2.211, 15.353], [6.916, 9.604, 20.67], [6.971, 5.091, 12.688], [0.693, 5.586, 13.746], [2.241, 7.301, 16.519]]}, "run_times": ["melt and quench of 2 cells with the learned potential PET-MAD, 64 runs (166 atoms): 2,109 to 5,119 s each on 4 vCPUs (AMD EPYC, Intel Xeon).", "r²SCAN relaxation, 128 runs (166 atoms): 110 to 1,414 s each on 16 vCPUs (AMD EPYC, Intel Xeon).", "HSE06 single point, 4 runs (166 atoms): 738 to 1,141 s each on 16 vCPUs (Intel Xeon)."]}